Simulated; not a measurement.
{"formula": "Sr2FeRuO6", "space_group": "C2/m", "property": "relaxed structure and formation energy", "method": {"name": "r²SCAN+U (U = 2.5 eV on Fe)", "program": "dft", "known_error": "On oxides and halides with a U in our tests, it missed measured formation enthalpies by 0.03 eV per atom and volumes by 1% on average. Its competing phases and elements may have used one too. Put on one zero, their energies agreed within 0.13 meV per atom in nine of ten, but about one magnetic run in fifty ended in another state."}, "notes": ["A learned potential took the relaxation's first steps, and DFT finished it. No distortion of lower symmetry was looked for, except any that an order of spins or orbitals brings, so the crystal may be unstable against one.", "The hull is built from a list of measured and predicted phases of these elements, in the same method. Most of those were relaxed by a learned potential and then loosely by DFT, which in a few left the potential's cell as it was.", "The energies of the metals with a U, and of O₂, F₂ and Cl₂, each have a shift that is fitted to measured formation enthalpies.", "A label such as O1 counts that element's sites, in the structure's order.", "The formation energy is relative to fcc Sr (ferromagnetic in r²SCAN, unlike the real metal; the moments lower that metal by about 8 meV per Sr atom), Fe's fitted energy, hcp Ru and O₂'s fitted energy.", "Its gap is called direct or indirect in the zone of the magnetic cell, which is twice as large as the crystal's primitive cell and folds its bands.", "The calculation leaves out spin–orbit coupling, which is strong on Ru, and can change or remove the moments, and with them the order and any gap.", "r²SCAN+U can choose the wrong magnetic order, or give one to a crystal that really has none."], "caution": "Some of these results are doubtful; see the notes after them.", "structure": {"cell": {"a": 9.604, "b": 5.537, "c": 5.577, "beta": 125.46}, "sites": [["Sr", "4i", 0.2498, 0, 0.7485], ["Fe", "2a", 0, 0, 0], ["Ru", "2d", 0, 0.5, 0.5], ["O", "4i", 0.2532, 0, 0.2094], ["O", "8j", 0.0226, 0.2526, 0.2765]], "relaxed_in": "r²SCAN+U (U = 2.5 eV on Fe)", "before_relaxation": {"source": "a calculated one from the Alexandria database", "space_group": "C2/m", "cell": {"a": 9.714, "b": 5.605, "c": 5.65, "beta": 125.49}, "sites": [["Sr", "4i", 0.2498, 0, 0.7471], ["Fe", "2a", 0, 0, 0], ["Ru", "2d", 0, 0.5, 0.5], ["O", "4i", 0.2525, 0, 0.2016], ["O", "8j", 0.0267, 0.2522, 0.2798]]}}, "values": {"formation_energy_eV_per_atom": -2.292, "energy_above_hull_meV_per_atom": 0, "band_gap_eV": 1.16, "gap_is_direct": false, "least_direct_gap_eV": 1.18, "density_g_per_cm3": 5.89, "volume_Å3_per_atom": 12.08, "magnetic_order": "antiferromagnetic", "kind_of_order_is_decided_in_this_method": true, "net_moment_μB_per_formula_unit": 0.0, "dimensions_of_bonding": 3, "is_polar": false, "nearest_neighbours_Å": {"Ru–O": 1.95, "Fe–O": 2.0, "Sr–O": 2.55}, "neighbours": {"Sr": "12 O at 2.55 to 3.03 Å [SrO₁₂ cuboctahedron]", "Fe": "6 O at 2.00 Å [FeO₆ octahedron]", "Ru": "6 O at 1.95 Å [RuO₆ octahedron]", "O1": "1 Ru at 1.95 Å, 1 Fe at 2.00 Å (Ru–O–Fe 166°) and 4 Sr (1 at 2.55, 2 at 2.78 and 1 at 3.03 Å)", "O2": "1 Ru at 1.95 Å, 1 Fe at 2.00 Å (Ru–O–Fe 170°) and 4 Sr at 2.64 to 2.91 Å"}, "shortest_distances_of_other_pairs_Å": {"Sr–Ru": 3.39, "Sr–Fe": 3.39, "Sr–Sr": 3.91, "Fe–Ru": 3.91}, "lowest_mixture_of_other_formulas": [{"formula": "Sr4Ru2O9", "space_group": "P321", "share_of_atoms": 0.75, "formation_energy_eV_per_atom": -2.408, "structure_is_from": "the Materials Project"}, {"formula": "Fe2O3", "space_group": "R-3c", "share_of_atoms": 0.25, "formation_energy_eV_per_atom": -1.703, "structure_is_from": "the Materials Project"}], "energy_above_that_mixture_meV_per_atom": -60}, "notes_on_the_results": {"notes": ["Through its 12 O, Sr shares faces with 6 Sr, 4 Fe and 4 Ru, and corners with 12 Sr. Through its 6 O, Fe shares faces with 8 Sr, and corners with 6 Ru. Through its 6 O, Ru shares faces with 8 Sr, and corners with 6 Fe.", "Another structure of this formula, one from our own calculations in space group I4/m, lies 1 meV per atom above the crystal, which counts as a tie, and has nearly the same volume.", "In its magnetic order, a distortion strains the crystal by up to 0.2% and shifts atoms by up to 0.06 Å, which is averaged out in the structure that is given. Before that averaging, Fe has 6 O (3 at 1.98, 2 at 2.01 and 1 at 2.02 Å).", "Occupations of the d shells' natural orbitals, out of 1 for each spin, with U = 2.5 eV on Fe: Fe, majority 1.00 × 3, 0.98 × 2 and minority 0.24, 0.23, 0.13 × 2, 0.12.", "The crystal has moments on Ru, which has no U, and in our tests on such compounds the gap in r²SCAN+U was typically a third of HSE06's."]}, "run_times": {"relaxation_and_ground_state": ["The learned potential PET-OMat, first guess at the structure, which DFT may not use (10 atoms): 8 s on 4 vCPUs (AMD EPYC).", "r²SCAN+U single point, 11 runs (10 atoms): from 7 s (4×4×4 k-mesh, spin-polarised) to 12 s (120 k-points, spin-polarised, light settings) on 4 vCPUs (AMD EPYC), summing to 1.8 min.", "r²SCAN+U single point, 12 runs (spin-polarised): from 8 s (20 atoms, 60 k-points, light settings) to 32 s (20 atoms, 192 k-points) on 16 vCPUs, summing to 3.1 min.", "r²SCAN+U search for the lowest filling of the orbitals (10 atoms, 3×3×3 k-mesh, spin-polarised, light settings): 9 s on 4 vCPUs (AMD EPYC).", "r²SCAN+U relaxation, 4 runs (spin-polarised): from 16 s (10 atoms, 144 k-points, 6 steps) to 58 s (20 atoms, 192 k-points, 2 steps) on 16 vCPUs (AMD EPYC), summing to 2.4 min.", "r²SCAN+U single point with band energies, 2 runs (20 atoms, 192 k-points, spin-polarised): 62 s (bands at 28 k-points) and 87 s (bands at 132 k-points) on 16 vCPUs (AMD EPYC).", "Together these used 2.3 vCPU-hours."]}}